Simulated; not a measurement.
{"formula": "ZrO2", "space_group": "Fm-3m", "property": "relaxed structure and ground state", "method": {"name": "BEEF-vdW", "program": "VASP 6.6.1", "in_general": "The crystal is relaxed with density functional theory in VASP, a plane-wave PAW code, using BEEF-vdW, a nonlocal van der Waals functional that was trained on molecules, solids and surfaces, with spin. DFT starts from a learned potential's guess (PET-MAD or PET-OMat) where that lies near the starting structure, and from the starting structure too where the guess goes far. A few collinear magnetic orders are tried wherever a moment survives, and the relaxation keeps the starting symmetry unless such an order lowers it. All this is at 0 K, for perfectly ordered crystals, without zero-point energy, spin–orbit coupling or a Hubbard U. VASP gives the energies, forces and stresses, and our own optimiser moves the atoms and the cell, with the stress corrected for the finite cutoff.", "caveats": ["Pure ZrO₂ is cubic only when very hot. Cubic crystals measured at room temperature usually hold Y or Ca, with O vacancies. This is the pure oxide."]}, "structure": {"cell": {"a": 5.132}, "sites": [["Zr", "4a", 0, 0, 0], ["O", "8c", 0.25, 0.25, 0.25]], "relaxed_in": "BEEF-vdW", "starting_structure": "a measured one from the Crystallography Open Database", "before_relaxation": {"space_group": "Fm-3m", "cell": {"a": 5.09}, "sites": [["Zr", "4a", 0, 0, 0], ["O", "8c", 0.25, 0.25, 0.25]]}}, "values": {"volume_Å3_per_atom": 11.26, "density_g_per_cm3": 6.06, "formation_energy_eV_per_atom": -3.361, "band_gap_eV": 3.36, "least_direct_gap_eV": 3.79, "magnetic_order": "none"}, "measured": ["Measured at an unlisted temperature: a = 5.090 Å (Katz, Journal of the American Ceramic Society 54, 531, 1971; COD 1521753). The relaxed volume is 2.5% larger."], "notes_on_the_results": {"notes": ["Relaxed ZrO₂: space group Fm-3m, 3 atoms in the primitive cell, 11.26 Å³ per atom, 6.06 g/cm³", "Neighbours: Zr has 8 O at 2.22 Å [ZrO₈ cube]. O has 4 Zr at 2.22 Å. The shortest Zr–Zr distance is 3.63 Å.", "Formation energy: −3.361 eV per atom, from hcp Zr (space group P6_3/mmc) and O₂ molecules.", "Magnetism: no moments survive from a start with parallel spins.", "Band gap (BEEF-vdW): 3.36 eV, indirect, from X to Γ. The least direct gap is 3.79 eV, at X."]}, "run_times": {"this_calculation": ["VASP, BEEF-vdW single point, 2 runs (3 atoms): 14 s (5×5×5 k-mesh, spin-polarised, light settings) and 18 s (8×8×8 k-mesh) on 16 vCPUs (Intel Xeon).", "The learned potential PET-OMat, finite-difference Hessian to precondition DFT's relaxation (3 atoms): 8 s on 4 vCPUs (AMD EPYC).", "VASP, BEEF-vdW relaxation (3 atoms, 5×5×5 k-mesh, 3 steps): 20 s on 16 vCPUs (AMD EPYC).", "VASP, BEEF-vdW single point with band energies (3 atoms, 7×7×7 k-mesh, bands at 77 k-points): 26 s on 16 vCPUs (AMD EPYC).", "Together these used 21 vCPU-minutes."]}}